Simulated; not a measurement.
{"molecule": "Mo(MeCp)(CO)", "what": "The cross section and rate for the ionisation of carbonyl(methylcyclopentadienyl)molybdenum by electrons, with its polarisability, in the gas", "formula": "C7H7MoO", "ligands": {"MeCp": "methylcyclopentadienyl", "CO": "carbonyl"}, "about": "Each species is calculated as one molecule in vacuum, in its lowest form found. Molecules are chosen to fill series, and some have never been made.", "series": ["The ions of M(MeCp)(CO), in the gas", "The ions of Mo(CO)X, in the gas", "The ions of Mo(MeCp)(CO)ₙ, in the gas"], "method": {"structure": "The lowest form found of the neutral, a doublet, from starts that the learned potential OrbMol-v2 proposed. It was relaxed in ωB97X-D3(BJ), in PySCF.", "cross_section": "The binary-encounter-Bethe (BEB) model of Kim and Rudd (Phys. Rev. A 50, 3954), a formula with no fitted constant, on the binding and kinetic energies of Hartree–Fock orbitals from PySCF 2.15.1. Those are in def2-TZVP. The level with the largest share (93%) of the orbital that ωB97X-D3(BJ)'s ion lacks is moved to ωB97M-V's vertical ionisation energy, as is any that lies above that, and the others keep Hartree–Fock's energies, which are often too deep. The rates depend strongly on those levels, so they're rougher than the peak. It's the total over all the ions that a collision gives, but leaves out excitation followed by autoionisation. Orbitals of like energies are listed together. Atoms beyond Ne have that basis uncontracted, and SBKJC core potentials, after Huo and Kim (Chem. Phys. Lett. 319, 576). Ionisation from those cores is left out.", "on_G₀W₀'s_levels": "The same sum, on ωB97X-D3(BJ)'s orbitals in that basis, with their binding energies from PySCF's G₀W₀ (density-fitted, by analytic continuation), and with no level moved. Each estimates a band of the photoelectron spectrum, without spin–orbit coupling, though beyond about 20 eV a real band often breaks up into satellites. Levels that DFT puts deeper than 40 eV only keep DFT's energies, and are marked so. A level's make-up is Löwdin's, in the free atoms' orbitals. Each spin has levels of its own, which only roughly stand for the ion's multiplets.", "dipole_and_polarisability": "ωB97M-V without its VV10 term, in PySCF, with all electrons in x2c-TZVPPall and diffuse functions. The polarisability is the electronic part alone, from the dipole in small static fields."}, "checks_against_measurements": ["On 1 measured peak cross section of a transition metal's compound, BEB on Hartree–Fock's levels is off by 0.30 Å² (2.0%), but that is too few to judge. BEB on G₀W₀'s levels is off by 9.7%.", "The rates, and the cross sections away from the peak, aren't checked.", "On 23 measured first photoelectron bands of transition metals' compounds (mostly closed shells), G₀W₀ is off by a mean of 0.25 eV (2.6%) and at most 0.7 eV, which passes the limit of 5% that was set beforehand. Their deeper levels aren't checked.", "On 16 measured polarisabilities (of hydrides, halides, three metallocenes and OsO4), ωB97M-V is off by a mean of 0.31 Å³ (3.6%), which passes the limit of 6% that was set beforehand, as do its trends. It had no case like this one, so this counts as unchecked."], "doubts": ["Some of these results are doubtful; see the notes after them."], "vertical_ionisation_energy_eV": {"ωB97M-V": 6.49, "PBE0-D3(BJ)": 6.47, "r²SCAN-D4": 6.46, "B2GP-PLYP-D3(BJ)": 6.56, "CCSD(T)": 6.6}, "Hartree–Fock_orbitals_[binding_eV,kinetic_eV,electrons]": [[7.0, 40.6, 2, "moved to the ionisation energy"], [8.1, 42.7, 1], [9.0, 48.8, 1], [9.5, 32.8, 1], [9.5, 48.8, 1], [9.9, 32.9, 1], [9.9, 37.4, 1], [10.2, 34.8, 1], [13.8, 33.3, 4], [14.4, 38.4, 2], [14.6, 47.8, 2], [15.2, 36.4, 4], [15.6, 35.7, 2], [15.8, 29.7, 2], [16.1, 50.4, 2], [16.2, 32.9, 1], [16.5, 40.4, 1], [18.8, 31.1, 2], [19.6, 66.2, 1], [20.1, 33.0, 2], [20.4, 58.7, 1], [20.6, 41.6, 1], [20.7, 35.1, 1], [24.8, 38.8, 2], [26.5, 41.1, 2], [27.9, 38.5, 2], [32.1, 39.2, 2], [38.5, 76.3, 2], [47.6, 50.0, 2], [49.1, 48.6, 1], [50.9, 49.2, 3], [79.6, 32.7, 1], [81.7, 32.4, 1], [306.2, 435.9, 14], [559.8, 794.4, 2]], "BEB_cross_section_Å²": {"8 eV": 0.477, "10 eV": 1.39, "12 eV": 2.83, "15 eV": 4.87, "20 eV": 9.16, "30 eV": 15.6, "50 eV": 20.8, "70 eV": 21.9, "100 eV": 21.4, "200 eV": 17.1, "500 eV": 10.1, "1000 eV": 6.14}, "its_peak": {"eV": 74, "Å²": 22.0}, "BEB_rate_coefficient_for_Maxwellian_electrons_m³_per_s": {"kT = 2 eV": {"value": 1.7e-15, "with_the_methods'_highest_and_lowest_ionisation_energies": [1.6e-15, 1.8e-15]}, "kT = 3 eV": {"value": 8.6e-15, "with_the_methods'_highest_and_lowest_ionisation_energies": [8.3e-15, 8.7e-15]}, "kT = 5 eV": {"value": 4e-14, "with_the_methods'_highest_and_lowest_ionisation_energies": [3.9e-14, 4e-14]}, "kT = 10 eV": {"value": 1.7e-13, "with_the_methods'_highest_and_lowest_ionisation_energies": [1.7e-13, 1.7e-13]}}, "on_G₀W₀'s_levels": {"G₀W₀_levels_[binding_eV,kinetic_eV,electrons,make-up]": [[6.5, 46.3, 2, "70% Mo 4d"], [6.6, 45.6, 1, "68% Mo 4d"], [6.9, 47.3, 1, "76% Mo 4d"], [7.1, 47.2, 1, "85% Mo 4d"], [9.2, 35.7, 2, "74% C 2p"], [9.6, 34.5, 2, "78% C 2p"], [12.5, 36.2, 4, "70% C 2p"], [13.0, 38.5, 2, "84% C 2p"], [13.4, 39.6, 2, "56% C 2p"], [13.6, 49.0, 2, "52% O 2p, 35% C 2p"], [13.7, 43.4, 3, "48% C 2p, 33% O 2p"], [13.8, 39.4, 3, "57% C 2p"], [14.6, 30.9, 4, "63% C 2p, 21% H 1s"], [16.9, 33.3, 2, "58% C 2p, 21% H 1s"], [17.0, 64.9, 2, "44% O 2p, 23% C 2s"], [17.8, 32.5, 2, "52% C 2p, 24% H 1s"], [18.2, 35.8, 2, "50% C 2p, 24% C 2s"], [21.5, 39.7, 2, "45% C 2s, 29% C 2p"], [22.6, 41.9, 2, "54% C 2s, 29% C 2p"], [23.8, 39.2, 2, "57% C 2s, 24% C 2p"], [26.9, 39.8, 2, "63% C 2s, 23% C 2p"], [32.2, 77.4, 2, "58% O 2s"], [43.6, 49.4, 4, "97% Mo 4p", "DFT's"], [44.5, 49.4, 2, "98% Mo 4p", "DFT's"], [70.9, 32.9, 2, "95% Mo 4s", "DFT's"], [280.1, 435.5, 14, "99% C 1s", "DFT's"], [523.2, 793.7, 2, "100% O 1s", "DFT's"]], "BEB_cross_section_Å²": {"8 eV": 0.845, "10 eV": 2.31, "12 eV": 3.98, "15 eV": 6.92, "20 eV": 12.3, "30 eV": 19.6, "50 eV": 25.2, "70 eV": 26.2, "100 eV": 25.3, "200 eV": 19.9, "500 eV": 11.6, "1000 eV": 7.04}, "its_peak": {"eV": 70, "Å²": 26.2}, "BEB_rate_coefficient_for_Maxwellian_electrons_m³_per_s": {"kT = 2 eV": 2.6e-15, "kT = 3 eV": 1.2e-14, "kT = 5 eV": 5.4e-14, "kT = 10 eV": 2.2e-13}, "agreement": "Its first level, at 6.43 eV, is 1% below ωB97M-V's vertical ionisation energy without its spin–orbit shift. Its peak is 19% above that on Hartree–Fock's levels, and its rate at kT = 3 eV is 44% above theirs."}, "in_ωB97M-V": {"dipole_moment_D": 3.54, "mean_polarisability_Å³": 18.2}, "atoms_in_ωB97X-D3(BJ)_Å": "Mo 0.000 0.000 0.000; C 1.676 -1.388 -0.306; C 0.794 -1.466 -1.448; C 1.172 -1.223 -2.881; C -0.450 -1.992 -0.966; C -0.347 -2.273 0.428; C 0.955 -1.875 0.836; H 2.724 -1.093 -0.334; H 0.291 -0.939 -3.476; H 1.909 -0.412 -2.961; H 1.608 -2.131 -3.330; H -1.334 -2.159 -1.584; H -1.122 -2.703 1.061; H 1.349 -1.939 1.852; C 0.906 1.422 -0.945; O 1.587 2.091 -1.613", "notes_on_the_results": {"doubts": ["The sextet of Mo(MeCp)(CO) lies too close to its doublet to be sure of its spin.", "In the reference determinant of B2GP-PLYP-D3(BJ), Mo(MeCp)(CO) is a mixture of spins (⟨S²⟩ is 0.92, against 0.75 for a pure doublet), which makes B2GP-PLYP-D3(BJ) less sure."]}, "run_times": ["ωB97X-D3(BJ) relaxations of a neutral species, with its vibrations, and its single points in four functionals and with spin–orbit coupling, and its ions at that structure, its Hartree–Fock orbitals and its dipole in small fields, in PySCF (16 atoms): 4,225 s on 8 vCPUs (AMD EPYC).", "ωB97X-D3(BJ) single points of a neutral and its cation, with the neutral's Hartree–Fock orbitals and G0W0 levels, in PySCF (16 atoms): 258 s on 8 vCPUs (Intel Xeon)."]}